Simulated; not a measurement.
{"formula": "PdGe", "space_group": "Pnma", "property": "relaxed structure and ground state", "method": {"name": "revPBE+D3", "program": "dft", "in_general": "The crystal is relaxed with density functional theory in a plane-wave PAW code, using revPBE+D3, with spin. That is revPBE, a GGA functional, with the D3(BJ) correction for dispersion forces. DFT starts from a learned potential's guess (PET-MAD or PET-OMat) where that lies near the starting structure, and from the starting structure too where the guess goes far. A few collinear magnetic orders are tried wherever a moment survives, and the relaxation keeps the starting symmetry unless such an order lowers it. All this is at 0 K, for perfectly ordered crystals, without zero-point energy, spin–orbit coupling or a Hubbard U."}, "structure": {"cell": {"a": 5.769, "b": 3.464, "c": 6.262}, "sites": [["Pd", "4c", 0.0069, 0.25, 0.1885], ["Ge", "4c", 0.182, 0.25, 0.5743]], "relaxed_in": "revPBE+D3", "starting_structure": "a measured one from the Crystallography Open Database", "before_relaxation": {"space_group": "Pnma", "cell": {"a": 5.782, "b": 3.481, "c": 6.259}, "sites": [["Pd", "4c", 0.005, 0.25, 0.188], ["Ge", "4c", 0.19, 0.25, 0.575]]}}, "values": {"volume_Å3_per_atom": 15.64, "density_g_per_cm3": 9.5, "formation_energy_eV_per_atom": -0.501, "band_gap_eV": 0.0, "magnetic_order": "none"}, "measured": ["Measured at an unlisted temperature: a = 5.782 Å, b = 3.481 Å and c = 6.259 Å (Zeitschrift für Metallkunde 41, 358, 1950; COD 1541126). The relaxed volume is 0.7% smaller. In the measured cell, the relaxed fractional coordinates put every atom within 0.05 Å of its measured place."], "notes_on_the_results": {"notes": ["Relaxed PdGe: space group Pnma, 8 atoms in the primitive cell, 15.64 Å³ per atom, 9.50 g/cm³", "Neighbours: Pd has 6 Ge at 2.49 to 2.62 Å and 4 Pd (2 at 2.93 and 2 at 2.99 Å). Ge has 6 Pd at 2.49 to 2.62 Å and 2 Ge at 2.88 Å.", "Formation energy: −0.501 eV per atom, from fcc Pd (space group Fm-3m) and Ge (space group Fd-3m).", "Magnetism: no moments. No lower state came from starting with parallel spins.", "Band gap (revPBE+D3): none, so it is a metal. The density of states at the Fermi level, averaged over about 0.1 eV, is 0.26 per eV per atom."]}, "run_times": {"this_calculation": ["revPBE+D3 single point, 5 runs (8 atoms): from 6 s (72 k-points, spin-polarised) to 14 s (672 k-points) on 4 vCPUs (AMD EPYC), summing to 45 s.", "revPBE+D3 relaxation (8 atoms, 320 k-points, 7 steps): 16 s on 4 vCPUs (AMD EPYC).", "revPBE+D3 single point with band energies (8 atoms, 360 k-points, bands at 310 k-points): 16 s on 4 vCPUs (AMD EPYC).", "s-dftd3, D3 dispersion energies at several volumes (8 atoms): 1 s on 4 vCPUs (Intel Xeon).", "Together these used 5.2 vCPU-minutes."]}}